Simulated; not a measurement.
{"formula": "CaYAuSi3", "space_group": "Fmmm", "property": "plasma frequency and Fermi velocity", "method": {"name": "r²SCAN", "program": "The DFT code and BoltzTraP2 26.3.1", "known_error": "In our tests on 28 metals, its plasma frequencies missed the measured ones by 13% in the median and were mostly too high, most of all in the magnets Fe and FeSn, at 1.7 and 2.6 times the measured."}, "notes": ["BoltzTraP2 interpolated the bands from 1024 irreducible k-points. The sums over the Fermi surface are at 300 K, without spin–orbit coupling. The plasma frequency is Drude's, unscreened. All electrons are taken to have one mean free path λ, which isn't calculated. Correlations that make electrons heavier are left out."], "structure": {"cell": {"a": 8.199, "b": 8.482, "c": 14.134}, "sites": [["Ca", "8h", 0, 0.249, 0], ["Y", "8f", 0.25, 0.25, 0.25], ["Au", "8i", 0, 0, 0.3336], ["Si", "8i", 0, 0, 0.1646], ["Si", "16n", 0.2458, 0, 0.083]], "relaxed_in": "r²SCAN", "starting_structure": "a calculated one from the Open Quantum Materials Database"}, "values": {"plasma_frequency_eV": 3.43, "rms_fermi_velocity_1e5_m_per_s": 5.04, "resistivity_times_mean_free_path_1e-16_ohm_m2": 22.2, "lowest_plasma_frequency_eV": 3.06, "highest_plasma_frequency_eV": 3.91, "resistivity_times_mean_free_path_along_best_axis_1e-16_ohm_m2": 18.0, "resistivity_times_mean_free_path_along_worst_axis_1e-16_ohm_m2": 27.4}, "ground_state": {"method": "r²SCAN", "program": "dft", "energy_above_hull_meV_per_atom": 26, "magnetic_order": "none"}, "notes_on_the_results": {"notes": ["The plasma frequency is 3.91 eV along a, 3.25 along c and 3.06 along b, with a root mean square of 3.43. On their own k-mesh, these sums have 0.36 states per eV and atom at the Fermi level.", "The resistivity times λ is 18.0 × 10⁻¹⁶ Ω m² along a, 23.1 along c and 27.4 along b, with a harmonic mean of 22.2."]}, "run_times": {"this_property": ["r²SCAN single point with band energies, 7 runs (12 atoms, 192 k-points): from 7 s (bands at 62 k-points) to 46 s (bands at 1,024 k-points) on 16 vCPUs, summing to 2.5 min.", "BoltzTraP2, band interpolation and Boltzmann transport, 4 runs (12 atoms, 4 bands): from 5 s (62 irreducible k-points) to 7 s (1,024 irreducible k-points) on 4 vCPUs (AMD EPYC), summing to 24 s.", "Together these used 42 vCPU-minutes."]}}